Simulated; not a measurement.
{"formula": "LiGaSi2O6", "space_group": "C2/c", "property": "large polarons", "method": {"name": "r²SCAN, by Fröhlich's model and Feynman's solution of it, from the band masses, the Born charges and the vibrations at Γ", "program": "dft", "known_error": "In our tests on six simple semiconductors and halides, the electrons' coupling lay within 20% of the value that follows from measurements in five (listed by Devreese, arXiv:cond-mat/0004497) and was half of it in CuCl (whose measured phonon we took from memory), and holes, edges of d or f bands and compounds of Pb, Bi or Po weren't tested."}, "notes": ["Masses are in electron masses, at the polar phonons' energy from each band edge, and α is the Fröhlich coupling. The model leaves out short-range forces, which can trap a carrier whatever its α.", "Here k is in the reciprocal vectors of the cell that is given.", "The remaining notes are on the crystal's structure and ground state.", "The gap in r²SCAN is typically 20 to 30% too narrow, by our tests."], "values": {"electron_frohlich_coupling": 2.12, "electron_polaron_binding_meV": 171, "electron_polaron_mass_m_e": 0.71, "hole_frohlich_coupling": 6.58, "hole_polaron_binding_meV": null, "hole_polaron_mass_m_e": null, "mean_longitudinal_polar_phonon_meV": 78}, "structure": {"cell": {"a": 9.563, "b": 8.594, "c": 5.274, "beta": 110.34}, "sites": [["Li", "4e", 0, 0.243, 0.25], ["Ga", "4e", 0, 0.5987, 0.25], ["Si", "8f", 0.2026, 0.0912, 0.7383], ["O", "8f", 0.114, 0.4159, 0.1444], ["O", "8f", 0.133, 0.2616, 0.6707], ["O", "8f", 0.1432, -0.0034, 0.4537]], "relaxed_in": "r²SCAN", "starting_structure": "a measured one from the Crystallography Open Database"}, "ground_state": {"method": "r²SCAN", "program": "dft", "energy_above_hull_meV_per_atom": 13, "magnetic_order": "none"}, "notes_on_the_results": {"notes": ["ε∞ is 2.92 and ε₀ is 8.84, and 1/ε∞ − 1/ε₀, as a mean over directions, is 0.229. The longitudinal polar modes that screen most lie between 38 and 145 meV. One mean stands for them only roughly.", "Electrons, at Γ: the conductivity mass is 0.47, and α uses ⟨√m⟩² = 0.46. Summed over the polar modes, α is 2.12, and with a mean phonon of 78 meV the length √(ħ/2mω) is 10.3 Å. The polaron is bound by 171 meV, and its mass is 0.71.", "Holes, at a point near k = (0, 0.58, 0): the conductivity mass is 4.7, and α uses ⟨√m⟩² = 4.5. Summed over the polar modes, α is 6.58, and with a mean phonon of 79 meV the length √(ħ/2mω) is 3.3 Å. The polaron is bound by 590 meV, and its mass is 71. With the band's anisotropy, the coupling adds to the polaron's mass, to first order, as α = 7.82 would in a round band. By direction and band, the masses run from about 2.4 to 17 or more, so one mass stands for them only roughly. The polaron's binding and mass count as no value, since so strongly coupled a carrier may well trap itself and hop, which a large polaron's model doesn't describe. Many carriers would lie further from the edge than the band was followed, so the conductivity mass and the polaron's mass are rough.", "Each band within 0.12 eV of an edge is calculated out to 0.4 Å⁻¹ from it, and interpolated smoothly between the calculated directions. The conductivity mass is from the carriers' mean squared speed in those bands, by Boltzmann's weights. Their kT is set to two fifths of the phonons' energy, so that a parabolic band's current would be carried at that energy.", "For the coupling and the range of masses, a band is taken as a parabola in each direction, which understates α and the polaron's mass where it flattens further out. Where it doesn't reach the phonons' energy, the parabola is fitted where it comes nearest to that, and is rough. In the coupling, a split-off band counts by its Boltzmann factor at 300 K, or is left out if it's over 0.04 eV away and flat in some direction. A polaron's mass is the conductivity mass times the factor that Feynman's whole solution gives for the ellipsoid that best fits its band."]}, "run_times": {"this_property": ["r²SCAN DFPT Γ-point phonons, permittivity and Born charges with their ground state (20 atoms, 48 k-points, further k-points of its own for the field's response): 27 s on 16 vCPUs (AMD EPYC).", "r²SCAN single point with band energies, 2 runs (20 atoms, 48 k-points): 10 s (bands at 105 k-points) and 13 s (bands at 197 k-points) on 16 vCPUs (AMD EPYC).", "r²SCAN single point with band energies (20 atoms, 48 k-points, bands at 1 k-point): 9 s on 4 vCPUs (Intel Xeon).", "Together these used 14 vCPU-minutes."]}}